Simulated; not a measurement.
{"formula": "Y3RuGa3Sn2", "space_group": "P-62m", "property": "relaxed structure and formation energy", "method": {"name": "r²SCAN", "program": "dft", "known_error": "On alloys and other crystals with few anions or none in our tests, it missed measured formation enthalpies by 0.05 eV per atom and volumes by 1.5% on average. Its competing phases and elements may have used any of our builds. Put on one zero, their energies agreed within 0.13 meV per atom in nine of ten, but about one magnetic run in fifty ended in another state."}, "notes": ["A learned potential took the relaxation's first steps, and DFT finished it. No distortion of lower symmetry was looked for, except any that an order of spins or orbitals brings, so the crystal may be unstable against one.", "The values with spin–orbit coupling rest on a further run, with no atom moved. All the others leave it out.", "The hull is built from a list of measured and predicted phases of these elements, in the same method. Most of those were relaxed by a learned potential and then loosely by DFT, which in a few left the potential's cell as it was.", "In our tests the cohesive energies of 22 transition metals missed by 0.4 eV per atom on average, and a compound carries its elements' errors in proportion.", "The states at the Fermi level are averaged over about 0.1 eV.", "Our list of phases has no other structure of this formula, so none was compared.", "r²SCAN puts grey tin, the reference for Sn, about 0.1 eV per atom too far below white tin, the metal (against the real difference in Mehl et al., arXiv:2010.07168). So a metal's formation energy can be about 0.1 eV too high for each Sn atom, as our fit to measured intermetallics also finds, with a wide scatter. That changes its energy above the hull only where elemental Sn is a competing phase."], "values": {"formation_energy_eV_per_atom": -0.7, "energy_above_hull_meV_per_atom": 36, "cohesive_energy_eV_per_atom": 4.44, "band_gap_eV": 0.0, "states_at_fermi_level_per_eV_per_atom": 0.29, "unenhanced_sommerfeld_coefficient_mJ_per_K2_per_mol_of_atoms": 0.68, "density_g_per_cm3": 6.85, "volume_Å3_per_atom": 21.94, "magnetic_order": "none", "formation_energy_with_spin_orbit_eV_per_atom": -0.702, "band_gap_with_spin_orbit_eV": 0.0, "states_at_fermi_level_with_spin_orbit_per_eV_per_atom": 0.28, "dimensions_of_bonding": 3, "is_polar": false, "nearest_neighbours_Å": {"Ru–Ga": 2.68, "Y–Ru": 2.82, "Ga–Sn": 2.93}, "neighbours": {"Y": "1 Ru at 2.82 Å, 4 Sn at 3.12 Å and 6 Ga (4 at 3.27 and 2 at 3.59 Å)", "Ru": "6 Ga at 2.68 Å and 3 Y at 2.82 Å", "Ga": "2 Ru at 2.68 Å, 2 Ga at 2.72 Å, 2 Sn at 2.93 Å and 6 Y (4 at 3.27 and 2 at 3.59 Å)", "Sn": "3 Ga at 2.93 Å and 6 Y at 3.12 Å"}, "shortest_distances_of_other_pairs_Å": {"Y–Y": 3.88}, "lowest_mixture_of_other_formulas": [{"formula": "YSn", "space_group": "Cmcm", "share_of_atoms": 0.444, "formation_energy_eV_per_atom": -0.853, "structure_is_by_analogy": true}, {"formula": "Y2Ru5Ga9", "space_group": "I4/mmm", "share_of_atoms": 0.356, "formation_energy_eV_per_atom": -0.569, "structure_is_by_analogy": true}, {"formula": "YGa2", "space_group": "P6/mmm", "share_of_atoms": 0.2, "formation_energy_eV_per_atom": -0.773, "structure_is_from": "the Materials Project"}], "energy_above_that_mixture_meV_per_atom": 36}, "structure": {"cell": {"a": 7.244, "c": 4.345}, "sites": [["Y", "3f", 0.3889, 0, 0], ["Ru", "1a", 0, 0, 0], ["Ga", "3g", 0.7829, 0, 0.5], ["Sn", "2d", "1/3", "2/3", 0.5]], "relaxed_in": "r²SCAN", "before_relaxation": {"source": "a calculated one from the Alexandria database", "space_group": "P-62m", "cell": {"a": 7.256, "c": 4.376}, "sites": [["Y", "3f", 0.3925, 0, 0], ["Ru", "1a", 0, 0, 0], ["Ga", "3g", 0.7807, 0, 0.5], ["Sn", "2d", "1/3", "2/3", 0.5]]}}, "notes_on_the_results": {"notes": ["The formation energy is relative to hcp Y (ferromagnetic in r²SCAN, unlike the real metal; the moments lower that metal by about 40 meV per Y atom), hcp Ru, α-Ga and grey Sn.", "No lower state came from starting with parallel spins.", "It has no gap, as the valence and conduction bands overlap, by at least 0.39 eV.", "With spin–orbit coupling it has no gap, as the valence and conduction bands overlap by at least 0.42 eV. Without it there is none, as they overlap by at least 0.39 eV. The two overlaps come from different k-points, so a change in them needn't all be the coupling's."]}, "run_times": {"relaxation_and_ground_state": ["The learned potential PET-MAD, first guess at the structure, which DFT may not use (9 atoms): 16 s on 4 vCPUs (AMD EPYC).", "r²SCAN single point, 5 runs (9 atoms): from 11 s (200 k-points, light settings) to 21 s (200 k-points, spin-polarised, light settings) on 4 vCPUs (AMD EPYC), summing to 88 s.", "r²SCAN relaxation (9 atoms, 243 k-points, 5 steps): 25 s on 4 vCPUs (AMD EPYC).", "r²SCAN single point with band energies, 2 runs (9 atoms, 324 k-points): 9 s (bands at 116 k-points) and 14 s (bands at 321 k-points) on 16 vCPUs.", "r²SCAN single point with band energies, 2 runs (9 atoms, 324 k-points): 19 s (bands at 21 k-points) and 25 s (bands at 14 k-points) on 4 vCPUs (AMD EPYC).", "r²SCAN single point with density of states (9 atoms, 112 k-points, 896-point k-mesh for the density of states): 31 s on 4 vCPUs (AMD EPYC).", "r²SCAN+SOC single point with density of states (9 atoms, 112 k-points, 896-point k-mesh for the density of states): 25 s on 16 vCPUs (AMD EPYC).", "r²SCAN+SOC single point with band energies (9 atoms, 112 k-points, bands at 11 k-points): 11 s on 16 vCPUs (AMD EPYC).", "Together these used 29 vCPU-minutes."]}}